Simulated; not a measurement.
{"material": "amorphous Hf₀.₇Si₀.₃O₂ on Ge", "family": "amorphous insulators on silicon, germanium and other cubic channels", "design": {"channel": "Ge", "host": "Hf", "guest": "Si", "share": 0.3, "nitrogen": 0}, "what": "one periodic stack of amorphous Hf₀.₇Si₀.₃O₂ and Ge(001), with two interfaces", "formula": "Hf30Ge88O102Si13", "method": "A stack is periodic, with two abrupt interfaces on Ge(001), and has no native oxide, interlayer, hydrogen or fixed charge. The insulator has just enough extra anions to take the electrons of the faces' cut bonds. The insulator was melted and quenched between the faces by the learned potential PET-MAD, with every mass set to 25 u, under restraints that keep the channel whole, its back bonds free of anions, the anions apart and the film unpolarised. Then r²SCAN relaxed it for up to about eight steps at one k-point, with the channel's inner planes held, and lined up the two sides by the potentials at their atoms. The insulator's edges are medians over 6 cells of the glass alone, which PET-MAD quenched and r²SCAN relaxed. They are from PBE0 with 1/ε∞ of exact exchange, in one snapshot of PET-MAD's zero-point and 300 K vibrations. The channel's edges are HSE06's at r²SCAN's lattice, with the valence edge raised as spin–orbit coupling raises r²SCAN's. The code is our DFT code, but for the channel's lattice and spin–orbit shift and the glass's ε∞, which are VASP's.", "check_against_measurements": {"summary": "This method failed its check, against internal photoemission from one group on 12 channels and photoemission from seven groups on silicon. Between channels, a change in the insulator's conduction edge over the channel's valence edge was 0.68 eV off (root mean square), where 0.5 was allowed and predicting no change gives 0.70. A change of insulator was 0.69 eV off for electrons, against 0.64, and 0.87 for holes, against 0.92. Without silica, both were about twice as far off as predicting no change. Against internal photoemission, the conduction edges of insulators other than silica lay 0.5 eV too low on silicon, on average, and 0.5 eV too high on germanium. Barriers for holes were 0.7 eV too high on average, and Al₂O₃'s and HfO₂'s on silicon 0.9 to 2.3 eV too high. Nine of the alloy channels weren't compared, SiGe among them. The channel's gap, which the barrier for electrons subtracts, is unchecked, as are the density, the permittivity and the bonds.", "properties": {}}, "caveats": ["The potential feels no long-range field, and it sets where the ions near the interface end up, and so the interface's dipole. Melting eight pairs again in r²SCAN moved their mean barriers by up to 0.7 eV, and the standard errors leave that out.", "A stack has a gap if r²SCAN gives it over 0.3 eV at its one k-point. The others are averaged in, and the mean is unsound if they are the majority.", "By our own rule, a cell is partly crystallised if its cations' strongest Bragg peak is over half a perfect crystal's. Glassy ones have 0.15 to 0.4 of it, and some lie between.", "The hybrid's gaps of these glasses can miss those of real films by about 2 eV either way. Silica's is 9.9 eV against a measured 8.9 (Afanas'ev and Stesmans, 2000)."], "against_photoemission": "This very pair wasn't compared. In the check's HfO₂ on Ge, the insulator's conduction edge over the channel's valence edge is 0.52 eV above one group's measured value, and the barrier for holes is within 0.1 eV of what follows from that group's gap of the insulator. This design may miss by another amount.", "this_stack": {"electron_barrier_ev": 4.33, "hole_barrier_ev": 1.953, "r2scan_gap_at_one_k_point_ev": 0.467}, "mean_of_all_stacks": {"electron_barrier_ev": 3.202, "hole_barrier_ev": 3.081, "percent_with_a_gap": 80.0}, "partly_crystallised": false, "strongest_bragg_peak_of_the_cations": 0.216, "mean_atom_of_the_channel_faces": {"bonds_to_insulator_anions": 1.875, "bonds_to_insulator_cations": 0.062, "bonds_along_the_face": 0.0, "share_with_under_four_bonds": 0.125}, "largest_force_left_ev_angstrom": 0.42, "quench_ps": 13.8, "structure_from_learned_potential": {"lattice_angstrom": [[11.361, 0.0, 0.0], [0.0, 11.361, 0.0], [0.0, 0.0, 32.979]], "sites_fractional": [["Ge", 0.0283, 0.015, 0.4257], ["Ge", 0.2418, 0.2209, 0.4289], ["Ge", 0.9697, 0.4756, 0.4188], ["Ge", 0.2841, 0.7925, 0.4313], ["Ge", 0.4929, 0.0081, 0.4301], ["Ge", 0.7803, 0.2533, 0.4296], ["Ge", 0.5272, 0.4973, 0.436], ["Ge", 0.7305, 0.7301, 0.4538], ["Ge", 0.1335, 0.3703, 0.3882], ["Ge", 0.3769, 0.1242, 0.3825], ["Ge", 0.1368, 0.8752, 0.3837], ["Ge", 0.3835, 0.6236, 0.3947], ["Ge", 0.6339, 0.3694, 0.3882], ["Ge", 0.8844, 0.1215, 0.3844], ["Ge", 0.6391, 0.8733, 0.3955], ["Ge", 0.8605, 0.6451, 0.3915], ["Ge", 0.0041, 0.2524, 0.3435], ["Ge", 0.2526, 0.0018, 0.3413], ["Ge", 0.0011, 0.7493, 0.3458], ["Ge", 0.2553, 0.5059, 0.3476], ["Ge", 0.5037, 0.2535, 0.3444], ["Ge", 0.7486, 0.9969, 0.3462], ["Ge", 0.5053, 0.7535, 0.3488], ["Ge", 0.7529, 0.502, 0.3458], ["Ge", 0.125, 0.125, 0.3014], ["Ge", 0.375, 0.375, 0.3014], ["Ge", 0.125, 0.625, 0.3014], ["Ge", 0.375, 0.875, 0.3014], ["Ge", 0.625, 0.125, 0.3014], ["Ge", 0.875, 0.375, 0.3014], ["Ge", 0.625, 0.625, 0.3014], ["Ge", 0.875, 0.875, 0.3014], ["Ge", 0.0, 0.0, 0.2584], ["Ge", 0.25, 0.25, 0.2584], ["Ge", 0.0, 0.5, 0.2584], ["Ge", 0.25, 0.75, 0.2584], ["Ge", 0.5, 0.0, 0.2584], ["Ge", 0.75, 0.25, 0.2584], ["Ge", 0.5, 0.5, 0.2584], ["Ge", 0.75, 0.75, 0.2584], ["Ge", 0.125, 0.375, 0.2153], ["Ge", 0.375, 0.125, 0.2153], ["Ge", 0.125, 0.875, 0.2153], ["Ge", 0.375, 0.625, 0.2153], ["Ge", 0.625, 0.375, 0.2153], ["Ge", 0.875, 0.125, 0.2153], ["Ge", 0.625, 0.875, 0.2153], ["Ge", 0.875, 0.625, 0.2153], ["Ge", 0.0, 0.25, 0.1722], ["Ge", 0.25, 0.0, 0.1722], ["Ge", 0.0, 0.75, 0.1722], ["Ge", 0.25, 0.5, 0.1722], ["Ge", 0.5, 0.25, 0.1722], ["Ge", 0.75, 0.0, 0.1722], ["Ge", 0.5, 0.75, 0.1722], ["Ge", 0.75, 0.5, 0.1722], ["Ge", 0.125, 0.125, 0.1292], ["Ge", 0.375, 0.375, 0.1292], ["Ge", 0.125, 0.625, 0.1292], ["Ge", 0.375, 0.875, 0.1292], ["Ge", 0.625, 0.125, 0.1292], ["Ge", 0.875, 0.375, 0.1292], ["Ge", 0.625, 0.625, 0.1292], ["Ge", 0.875, 0.875, 0.1292], ["Ge", 0.0092, 0.9969, 0.0849], ["Ge", 0.2529, 0.244, 0.0859], ["Ge", 0.9937, 0.5057, 0.0872], ["Ge", 0.2547, 0.7473, 0.0859], ["Ge", 0.5059, 0.9948, 0.0837], ["Ge", 0.7623, 0.239, 0.0839], ["Ge", 0.5099, 0.498, 0.0847], ["Ge", 0.7504, 0.743, 0.0838], ["Ge", 0.1211, 0.379, 0.0497], ["Ge", 0.3775, 0.1164, 0.0409], ["Ge", 0.1286, 0.8656, 0.0419], ["Ge", 0.396, 0.6399, 0.0429], ["Ge", 0.6454, 0.3723, 0.0422], ["Ge", 0.9032, 0.1251, 0.0378], ["Ge", 0.6331, 0.8681, 0.0389], ["Ge", 0.8768, 0.6207, 0.0387], ["Ge", 0.0246, 0.2759, 0.9936], ["Ge", 0.2717, 0.9672, 0.9988], ["Ge", 0.9858, 0.7637, 0.9965], ["Ge", 0.2593, 0.5031, 0.0144], ["Ge", 0.4899, 0.2718, 0.0036], ["Ge", 0.7868, 0.9755, 0.0015], ["Ge", 0.4921, 0.7682, 0.9891], ["Ge", 0.7939, 0.4594, 0.995], ["O", 0.6151, 0.2765, 0.6336], ["Hf", 0.1544, 0.3297, 0.7672], ["Hf", 0.756, 0.394, 0.8991], ["O", 0.4791, 0.2916, 0.9502], ["Hf", 0.7523, 0.8711, 0.6818], ["Hf", 0.2977, 0.3571, 0.9442], ["Hf", 0.6411, 0.1874, 0.6823], ["O", 0.3219, 0.2536, 0.7426], ["O", 0.1166, 0.3897, 0.7062], ["O", 0.9573, 0.3751, 0.7804], ["O", 0.1379, 0.2584, 0.9557], ["O", 0.4259, 0.6086, 0.8437], ["Si", 0.1024, 0.6493, 0.7895], ["O", 0.9664, 0.5934, 0.5789], ["O", 0.9881, 0.9412, 0.4699], ["O", 0.5119, 0.4074, 0.4776], ["Hf", 0.4703, 0.2503, 0.5032], ["O", 0.5997, 0.8805, 0.6422], ["Si", 0.0256, 0.6694, 0.9078], ["O", 0.3666, 0.7774, 0.7381], ["O", 0.6117, 0.3004, 0.7276], ["Si", 0.9092, 0.4672, 0.8161], ["Hf", 0.7573, 0.1281, 0.5318], ["Si", 0.9556, 0.2249, 0.5715], ["O", 0.8878, 0.6229, 0.9022], ["O", 0.0217, 0.1313, 0.8887], ["Hf", 0.3127, 0.109, 0.6975], ["Hf", 0.4876, 0.2616, 0.7718], ["Hf", 0.9097, 0.8729, 0.7794], ["O", 0.3584, 0.3702, 0.0054], ["O", 0.3656, 0.4259, 0.8933], ["O", 0.5867, 0.7159, 0.5684], ["O", 0.736, 0.0111, 0.7753], ["O", 0.6439, 0.7011, 0.6892], ["O", 0.6027, 0.9052, 0.7221], ["O", 0.8279, 0.4517, 0.6172], ["Hf", 0.9488, 0.0902, 0.7014], ["O", 0.3109, 0.2218, 0.9047], ["O", 0.1934, 0.0033, 0.5457], ["O", 0.5149, 0.7123, 0.9395], ["O", 0.9374, 0.938, 0.6701], ["O", 0.8442, 0.2337, 0.7135], ["Hf", 0.1697, 0.0099, 0.8017], ["Si", 0.9386, 0.0524, 0.8606], ["O", 0.664, 0.8632, 0.9082], ["O", 0.6391, 0.487, 0.5515], ["O", 0.6255, 0.5379, 0.6243], ["O", 0.8896, 0.4078, 0.8603], ["O", 0.7554, 0.0521, 0.6798], ["Si", 0.5982, 0.9624, 0.766], ["O", 0.0152, 0.9684, 0.8304], ["O", 0.0528, 0.4291, 0.6291], ["Si", 0.0748, 0.6871, 0.58], ["Si", 0.1043, 0.5355, 0.702], ["Hf", 0.7796, 0.3569, 0.7499], ["O", 0.3254, 0.9129, 0.8069], ["O", 0.4615, 0.8342, 0.8685], ["O", 0.4311, 0.9636, 0.5795], ["O", 0.2383, 0.9931, 0.7417], ["O", 0.3168, 0.2727, 0.4698], ["Si", 0.2682, 0.8672, 0.7184], ["Hf", 0.3075, 0.0813, 0.5813], ["O", 0.8416, 0.9804, 0.8874], ["Hf", 0.674, 0.0492, 0.9068], ["O", 0.8795, 0.8664, 0.9764], ["Si", 0.9573, 0.4616, 0.5958], ["O", 0.0535, 0.6868, 0.9572], ["O", 0.6872, 0.2317, 0.9032], ["O", 0.9046, 0.361, 0.9723], ["O", 0.054, 0.1972, 0.605], ["Hf", 0.006, 0.7719, 0.672], ["O", 0.5108, 0.1051, 0.4713], ["O", 0.3843, 0.8762, 0.9787], ["O", 0.6251, 0.2462, 0.5406], ["O", 0.1344, 0.5936, 0.8885], ["O", 0.5472, 0.8814, 0.8019], ["O", 0.2754, 0.142, 0.6386], ["O", 0.0739, 0.7725, 0.6189], ["O", 0.7547, 0.1706, 0.4724], ["O", 0.1363, 0.1149, 0.4456], ["O", 0.2049, 0.5881, 0.674], ["O", 0.9988, 0.5805, 0.8155], ["O", 0.2543, 0.0457, 0.8566], ["O", 0.5101, 0.0745, 0.7735], ["O", 0.6902, 0.242, 0.794], ["O", 0.0583, 0.7814, 0.7807], ["Hf", 0.3041, 0.5567, 0.623], ["O", 0.6932, 0.9779, 0.5511], ["Hf", 0.69, 0.3605, 0.5895], ["O", 0.1966, 0.6162, 0.58], ["O", 0.7192, 0.4819, 0.9499], ["O", 0.8126, 0.2201, 0.5851], ["Hf", 0.4935, 0.2698, 0.8862], ["O", 0.9797, 0.5977, 0.6892], ["O", 0.6203, 0.6185, 0.4468], ["O", 0.8769, 0.3751, 0.4434], ["O", 0.2246, 0.5092, 0.9628], ["O", 0.3488, 0.9271, 0.682], ["O", 0.7659, 0.4783, 0.7096], ["O", 0.3727, 0.2078, 0.5498], ["Hf", 0.1115, 0.8941, 0.5102], ["O", 0.9389, 0.1339, 0.5341], ["Si", 0.5658, 0.5778, 0.5801], ["O", 0.546, 0.6623, 0.7805], ["O", 0.4998, 0.0807, 0.8981], ["Si", 0.7329, 0.1174, 0.8109], ["O", 0.2311, 0.6653, 0.8115], ["O", 0.9644, 0.3654, 0.5586], ["O", 0.8327, 0.7401, 0.648], ["O", 0.4478, 0.2035, 0.832], ["Si", 0.5611, 0.7659, 0.8955], ["O", 0.6469, 0.6742, 0.8706], ["O", 0.1468, 0.812, 0.7048], ["O", 0.8491, 0.8096, 0.7286], ["Hf", 0.2686, 0.531, 0.8548], ["O", 0.1979, 0.0048, 0.9547], ["O", 0.7074, 0.0556, 0.9658], ["O", 0.6445, 0.0578, 0.8433], ["O", 0.1271, 0.5641, 0.7507], ["O", 0.2172, 0.4156, 0.8136], ["O", 0.046, 0.7706, 0.5414], ["O", 0.2074, 0.786, 0.4766], ["Hf", 0.1477, 0.2936, 0.6483], ["Hf", 0.8225, 0.7844, 0.8813], ["Hf", 0.4896, 0.7849, 0.6847], ["Hf", 0.4507, 0.0123, 0.839], ["O", 0.393, 0.8963, 0.4462], ["O", 0.4309, 0.5402, 0.5807], ["O", 0.8619, 0.135, 0.8299], ["O", 0.4105, 0.6846, 0.6479], ["O", 0.0012, 0.7995, 0.8892], ["O", 0.1437, 0.176, 0.7921], ["O", 0.607, 0.4174, 0.8707], ["O", 0.8176, 0.8019, 0.8239], ["O", 0.287, 0.3842, 0.6349], ["O", 0.7719, 0.493, 0.8], ["O", 0.4814, 0.1303, 0.6909], ["O", 0.112, 0.1621, 0.693], ["Hf", 0.4115, 0.751, 0.8036], ["Hf", 0.5927, 0.548, 0.821], ["Hf", 0.7551, 0.5835, 0.6633], ["O", 0.5079, 0.4177, 0.7939], ["Hf", 0.5803, 0.8826, 0.5831], ["Hf", 0.1845, 0.107, 0.9074], ["O", 0.9829, 0.0184, 0.7531]]}, "structure_after_r2scan": {"lattice_angstrom": [[11.361, 0.0, 0.0], [0.0, 11.361, 0.0], [0.0, 0.0, 32.979]], "sites_fractional": [["Ge", 0.0162, 0.0181, 0.426], ["Ge", 0.2289, 0.224, 0.4297], ["Ge", 0.956, 0.4743, 0.4174], ["Ge", 0.2732, 0.8015, 0.4345], ["Ge", 0.4874, 0.0143, 0.4319], ["Ge", 0.7701, 0.2529, 0.4325], ["Ge", 0.5191, 0.5001, 0.4368], ["Ge", 0.7203, 0.7299, 0.4555], ["Ge", 0.127, 0.3732, 0.3874], ["Ge", 0.3711, 0.1299, 0.3833], ["Ge", 0.1278, 0.8775, 0.3845], ["Ge", 0.3747, 0.6281, 0.3964], ["Ge", 0.6278, 0.3722, 0.3894], ["Ge", 0.8744, 0.125, 0.3847], ["Ge", 0.6339, 0.8768, 0.3954], ["Ge", 0.852, 0.6493, 0.3915], ["Ge", 0.0002, 0.2507, 0.344], ["Ge", 0.2514, 0.0001, 0.3428], ["Ge", 0.9985, 0.7468, 0.3457], ["Ge", 0.254, 0.5061, 0.3475], ["Ge", 0.503, 0.2533, 0.3445], ["Ge", 0.7454, 0.9955, 0.3458], ["Ge", 0.5023, 0.7542, 0.3501], ["Ge", 0.7519, 0.4992, 0.3465], ["Ge", 0.125, 0.125, 0.3014], ["Ge", 0.375, 0.375, 0.3014], ["Ge", 0.125, 0.625, 0.3014], ["Ge", 0.375, 0.875, 0.3014], ["Ge", 0.625, 0.125, 0.3014], ["Ge", 0.875, 0.375, 0.3014], ["Ge", 0.625, 0.625, 0.3014], ["Ge", 0.875, 0.875, 0.3014], ["Ge", 0.0, 0.0, 0.2584], ["Ge", 0.25, 0.25, 0.2584], ["Ge", 0.0, 0.5, 0.2584], ["Ge", 0.25, 0.75, 0.2584], ["Ge", 0.5, 0.0, 0.2584], ["Ge", 0.75, 0.25, 0.2584], ["Ge", 0.5, 0.5, 0.2584], ["Ge", 0.75, 0.75, 0.2584], ["Ge", 0.125, 0.375, 0.2153], ["Ge", 0.375, 0.125, 0.2153], ["Ge", 0.125, 0.875, 0.2153], ["Ge", 0.375, 0.625, 0.2153], ["Ge", 0.625, 0.375, 0.2153], ["Ge", 0.875, 0.125, 0.2153], ["Ge", 0.625, 0.875, 0.2153], ["Ge", 0.875, 0.625, 0.2153], ["Ge", 0.0, 0.25, 0.1722], ["Ge", 0.25, 0.0, 0.1722], ["Ge", 0.0, 0.75, 0.1722], ["Ge", 0.25, 0.5, 0.1722], ["Ge", 0.5, 0.25, 0.1722], ["Ge", 0.75, 0.0, 0.1722], ["Ge", 0.5, 0.75, 0.1722], ["Ge", 0.75, 0.5, 0.1722], ["Ge", 0.125, 0.125, 0.1292], ["Ge", 0.375, 0.375, 0.1292], ["Ge", 0.125, 0.625, 0.1292], ["Ge", 0.375, 0.875, 0.1292], ["Ge", 0.625, 0.125, 0.1292], ["Ge", 0.875, 0.375, 0.1292], ["Ge", 0.625, 0.625, 0.1292], ["Ge", 0.875, 0.875, 0.1292], ["Ge", 0.0046, 0.9991, 0.0854], ["Ge", 0.2514, 0.2462, 0.0866], ["Ge", 0.9883, 0.5093, 0.088], ["Ge", 0.2502, 0.7506, 0.0863], ["Ge", 0.5006, 0.9988, 0.0838], ["Ge", 0.7567, 0.2427, 0.0842], ["Ge", 0.5057, 0.5004, 0.0851], ["Ge", 0.7459, 0.7462, 0.0843], ["Ge", 0.1162, 0.3803, 0.0523], ["Ge", 0.3715, 0.121, 0.0397], ["Ge", 0.1207, 0.8667, 0.042], ["Ge", 0.3878, 0.6402, 0.0434], ["Ge", 0.6341, 0.3724, 0.0418], ["Ge", 0.8946, 0.1271, 0.0389], ["Ge", 0.6254, 0.8714, 0.0397], ["Ge", 0.8697, 0.6242, 0.0388], ["Ge", 0.0134, 0.2807, 0.9978], ["Ge", 0.2592, 0.9736, 0.9997], ["Ge", 0.9741, 0.769, 0.9961], ["Ge", 0.2479, 0.5059, 0.0162], ["Ge", 0.4727, 0.2828, 0.0022], ["Ge", 0.774, 0.983, 0.0024], ["Ge", 0.4791, 0.774, 0.9917], ["Ge", 0.7803, 0.4638, 0.9963], ["O", 0.5698, 0.2871, 0.6348], ["Hf", 0.1163, 0.3097, 0.7646], ["Hf", 0.7247, 0.402, 0.8967], ["O", 0.4577, 0.3093, 0.9494], ["Hf", 0.7172, 0.8757, 0.6812], ["Hf", 0.2737, 0.3646, 0.9436], ["Hf", 0.6031, 0.1942, 0.6822], ["O", 0.2872, 0.2519, 0.7444], ["O", 0.072, 0.4085, 0.7069], ["O", 0.9148, 0.3798, 0.7783], ["O", 0.1173, 0.2617, 0.9577], ["O", 0.3842, 0.6161, 0.8408], ["Si", 0.0572, 0.6673, 0.7869], ["O", 0.9387, 0.5743, 0.5704], ["O", 0.9689, 0.9514, 0.4705], ["O", 0.4922, 0.404, 0.4757], ["Hf", 0.4473, 0.2529, 0.5056], ["O", 0.5592, 0.8834, 0.6427], ["Si", 0.9988, 0.6742, 0.9061], ["O", 0.3189, 0.7756, 0.7357], ["O", 0.5705, 0.3012, 0.729], ["Si", 0.8708, 0.4755, 0.813], ["Hf", 0.7247, 0.1246, 0.5353], ["Si", 0.9064, 0.2048, 0.5854], ["O", 0.8595, 0.633, 0.9023], ["O", 0.9963, 0.1386, 0.8883], ["Hf", 0.2768, 0.1116, 0.6994], ["Hf", 0.4524, 0.2612, 0.7742], ["Hf", 0.8704, 0.89, 0.7759], ["O", 0.3384, 0.3713, 0.0066], ["O", 0.3242, 0.4283, 0.8904], ["O", 0.5439, 0.7153, 0.5691], ["O", 0.6967, 0.0113, 0.7768], ["O", 0.6099, 0.7036, 0.6883], ["O", 0.5651, 0.9042, 0.7233], ["O", 0.7985, 0.4501, 0.6161], ["Hf", 0.9072, 0.1035, 0.6921], ["O", 0.2876, 0.2211, 0.9076], ["O", 0.1535, 0.0127, 0.5524], ["O", 0.5024, 0.7142, 0.9432], ["O", 0.8992, 0.941, 0.6662], ["O", 0.7975, 0.2428, 0.7087], ["Hf", 0.1405, 0.9985, 0.8046], ["Si", 0.9084, 0.0648, 0.8601], ["O", 0.6493, 0.8661, 0.9115], ["O", 0.5937, 0.4855, 0.5511], ["O", 0.596, 0.5388, 0.6235], ["O", 0.857, 0.419, 0.8581], ["O", 0.7165, 0.0567, 0.6779], ["Si", 0.5591, 0.9601, 0.7676], ["O", 0.977, 0.981, 0.8282], ["O", 0.0291, 0.4323, 0.6269], ["Si", 0.0387, 0.6781, 0.5733], ["Si", 0.0467, 0.5497, 0.6989], ["Hf", 0.7385, 0.3592, 0.7488], ["O", 0.2932, 0.9025, 0.8106], ["O", 0.4406, 0.8549, 0.8783], ["O", 0.3903, 0.9593, 0.5815], ["O", 0.2052, 0.9909, 0.7439], ["O", 0.2941, 0.2719, 0.4727], ["Si", 0.2254, 0.8714, 0.7159], ["Hf", 0.2769, 0.0859, 0.5846], ["O", 0.8173, 0.9891, 0.8881], ["Hf", 0.6497, 0.0551, 0.9084], ["O", 0.8687, 0.8752, 0.9785], ["Si", 0.9281, 0.451, 0.5944], ["O", 0.0324, 0.6923, 0.9552], ["O", 0.665, 0.2373, 0.9022], ["O", 0.8957, 0.3678, 0.9787], ["O", 0.9734, 0.1885, 0.6288], ["Hf", 0.9689, 0.7746, 0.6648], ["O", 0.4966, 0.107, 0.4745], ["O", 0.3761, 0.8857, 0.9815], ["O", 0.5973, 0.2484, 0.5416], ["O", 0.1018, 0.5914, 0.8863], ["O", 0.5087, 0.8744, 0.8028], ["O", 0.2287, 0.151, 0.6404], ["O", 0.0198, 0.772, 0.6095], ["O", 0.7469, 0.1735, 0.4761], ["O", 0.1263, 0.1153, 0.4448], ["O", 0.1337, 0.6147, 0.6679], ["O", 0.9559, 0.5934, 0.8124], ["O", 0.226, 0.0405, 0.8596], ["O", 0.4717, 0.0717, 0.7752], ["O", 0.6496, 0.2421, 0.7951], ["O", 0.0297, 0.8077, 0.7829], ["Hf", 0.2622, 0.5623, 0.6252], ["O", 0.6505, 0.978, 0.5514], ["Hf", 0.6512, 0.3661, 0.5913], ["O", 0.1653, 0.619, 0.5782], ["O", 0.7057, 0.4779, 0.9509], ["O", 0.7617, 0.2141, 0.5908], ["Hf", 0.4656, 0.2707, 0.8857], ["O", 0.9181, 0.5993, 0.6828], ["O", 0.6136, 0.6165, 0.4516], ["O", 0.8723, 0.3717, 0.4437], ["O", 0.2056, 0.5153, 0.9656], ["O", 0.3119, 0.9321, 0.6817], ["O", 0.7219, 0.4822, 0.7098], ["O", 0.3484, 0.2068, 0.5518], ["Hf", 0.0826, 0.9031, 0.5138], ["O", 0.901, 0.105, 0.5502], ["Si", 0.5254, 0.5771, 0.5809], ["O", 0.5081, 0.6581, 0.7767], ["O", 0.4769, 0.0899, 0.9019], ["Si", 0.6955, 0.1188, 0.812], ["O", 0.1892, 0.6629, 0.807], ["O", 0.9361, 0.3345, 0.5649], ["O", 0.791, 0.7499, 0.6449], ["O", 0.4147, 0.2003, 0.834], ["Si", 0.541, 0.7745, 0.8989], ["O", 0.6121, 0.6813, 0.87], ["O", 0.1012, 0.831, 0.7001], ["O", 0.814, 0.8116, 0.7275], ["Hf", 0.229, 0.5288, 0.8496], ["O", 0.1793, 0.0088, 0.9566], ["O", 0.6923, 0.0631, 0.9673], ["O", 0.6119, 0.055, 0.8452], ["O", 0.0644, 0.6027, 0.7441], ["O", 0.1742, 0.4134, 0.8081], ["O", 0.0181, 0.7579, 0.5329], ["O", 0.2009, 0.8219, 0.4803], ["Hf", 0.1145, 0.3043, 0.6554], ["Hf", 0.8002, 0.7945, 0.8796], ["Hf", 0.4559, 0.7862, 0.6851], ["Hf", 0.4191, 0.0041, 0.8431], ["O", 0.3966, 0.892, 0.4434], ["O", 0.3909, 0.5397, 0.5843], ["O", 0.824, 0.1443, 0.831], ["O", 0.368, 0.6827, 0.6517], ["O", 0.98, 0.8048, 0.887], ["O", 0.1118, 0.1656, 0.795], ["O", 0.5723, 0.425, 0.8716], ["O", 0.7885, 0.8138, 0.8225], ["O", 0.2554, 0.397, 0.6457], ["O", 0.7309, 0.4984, 0.7991], ["O", 0.4447, 0.1322, 0.6911], ["O", 0.0847, 0.1841, 0.7035], ["Hf", 0.3688, 0.7449, 0.7966], ["Hf", 0.5545, 0.5536, 0.8205], ["Hf", 0.7257, 0.5882, 0.6634], ["O", 0.4685, 0.4172, 0.7972], ["Hf", 0.5405, 0.8813, 0.5839], ["Hf", 0.158, 0.1106, 0.909], ["O", 0.9237, 0.0356, 0.7457]]}, "definitions": "The barrier for holes is the channel's valence edge less the insulator's, and that for electrons is the insulator's conduction edge less the channel's. By our own rule, the glass's valence edge passes over one filled level for every 20 anions, which in oxides usually puts it 0.2 to 0.7 eV under the highest, and with nitrogen can put it further. Its conduction edge passes over up to as many empty levels that are spread over fewer than ten atoms.", "run_times": ["r²SCAN and HSE06 on the channel's crystal in our DFT code (8 atoms): 44 s on 16 vCPUs (Intel Xeon).", "melt, quench and vibrations of the glass with PET-MAD, 6 runs (102 atoms): 1,969 to 2,621 s each on 4 vCPUs (AMD EPYC).", "r²SCAN relaxation of the glass in our DFT code, 6 runs (102 atoms): 174 to 953 s each on 16 vCPUs (AMD EPYC, Intel Xeon).", "levels of the glass in our DFT code, once with HSE06 and twice with dielectric-dependent PBE0, 6 runs (102 atoms): 341 to 704 s each on 16 vCPUs (AMD EPYC, Intel Xeon).", "melt and quench of the insulator on the channel with PET-MAD, 10 runs (233 atoms): 659 to 1,211 s each on 16 vCPUs (AMD EPYC, Intel Xeon).", "r²SCAN relaxation of the stack in our DFT code, 10 runs (233 atoms): 395 to 790 s each on 16 vCPUs (Intel Xeon)."]}